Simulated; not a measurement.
{"property": "formation energy and charge levels of a defect in a 2D semiconductor or insulator", "host": "monolayer WSe₂ (2H) under 2% biaxial tension", "formula": "WSe2", "defect": "the atoms of OH on a site of Se", "symbol": "OH_Se", "series": ["Groups on a site of Se, in monolayer WSe₂ under 2% biaxial tension, with what is put in changing", "OH_Se in monolayer WSe₂, with the biaxial strain changing"], "method": "Plane-wave PAW DFT in our DFT code, on a free-standing monolayer that repeats only in its plane, with no symmetry and no vibrations. r²SCAN+rVV10 made 93 rough relaxations in a cell of 48 sites at one k-point, from different sites, remade bonds, random moves and net spins, and from the lowest neutral shapes among 120 relaxations in a learned potential. The search had no starts from the learned potential PET-MAD. In 3,051 other cases its starts gave a neutral form over 0.1 eV (4% of a typical gap) below the other first starts' in 1.0%, and such a form of another defect in 2.4%. That test covered only neutral states. r²SCAN+rVV10 relaxed the lowest few at each charge in the main cell of 108 sites at Γ, and HSE06, which has no dispersion here, relaxed the lowest few of those, and each charge's shape at the next. r²SCAN+rVV10 also tried HSE06's lowest. rev-vdW-DF2 relaxed only r²SCAN+rVV10's lowest, or failing that HSE06's. Each of these three functionals has its own lattice, which is strained and held. Forces were brought under 0.025 eV/Å. The charges from −2 to +2 were tried. The screened hybrid is a single point on HSE06's structure. It is r²SCAN with a share of exact exchange that follows the sheet's calculated screening, from 6% at short range to 100% at long range. Spin–orbit coupling is only in the values that name it, which are single points with any moment along the normal. Each listed charge's lowest state in the main cell was tested by our DFT code's search for lower electronic states. A charged cell is corrected to a lone defect by our own form of the dielectric-slab correction (after Komsa and others, Phys. Rev. X 4, 031044), with r²SCAN+rVV10's static polarisabilities and the far atoms' potentials.", "lab_check_and_known_error": "This kind missed its lab check for levels, sites and ionisation energies, and passed it for the type of doping. The levels were measured by tunnelling in Mo and W dichalcogenides on substrates, while these sheets are free, and are themselves uncertain by 0.1 to 0.35 eV. With spin–orbit shifts added, HSE06's one-electron levels missed 21 measured depths by 0.30 eV on average (14% of the gap, against a mark of 10%), mostly by being shallower, and ordered 87% of clearly different pairs rightly. Its charge transition levels missed 12 by 0.29 eV (15%), the screened hybrid's by 0.27 (14%), and both ordered only 55% rightly. HSE06 had the measured type of doping in 24 of 26 cases, and the site, shape or spin in 10 of 14, some of them measured on thicker crystals, and two hosts' ionisation energies missed by 3% on average. Before doubtful measurements were set aside those were 25 of 29, 10 of 15 and, for three hosts, 6%. No formation energy was checked against a measurement. In r²SCAN+rVV10, and mostly in Mo and W dichalcogenides, a cell about twice as large moved formation energies and levels by 0.02 eV on average (under 1% of the mean energy or gap), though a shallow carrier's can move by 0.2. In that functional VASP repeated 49 formation energies to 0.02 eV on average (0.7% of their mean size), and 99 levels to under 0.01 eV (0.3% of the gap). In 59 cases from across this kind, a search with three times the starts found an HSE06 state that was over 0.1 eV lower (4% of a typical gap) at 10 of 195 charges, by up to 0.85 eV, though at none in a Mo or W dichalcogenide.", "definitions": "A defect counts as named while its guests stay near their sites and no other atom leaves its own by most of a bond. Other defects of the same atoms, such as swaps, weren't searched in full. Charge transition levels are thermodynamic, between the lowest shapes and spins found at each charge, and include the weakly screened energy of charging a sheet in vacuum. Of the band gaps, only the screened hybrid's and G₀W₀'s have that energy too, so a level just beyond another method's edge (a negative depth) can be inside a free sheet's gap. The screened hybrid's depths can be a few tenths of an eV too large, as its gap is mostly wider than G₀W₀'s and lacks spin–orbit coupling. A substrate or a dielectric would narrow the gap, and make donors and acceptors shallower. A carrier spreads over the cell if its mean weight on the outer half of the atoms is over 60% of that on all. A charge that is only such a carrier isn't counted, and a method that doesn't hold a charge has no value for its levels. A defect that is positive at mid-gap acts as a donor, and one that is negative as an acceptor, while a neutral one may still be a deep trap. There two charges are given where a level lies within 0.1 eV, and a neutral defect's spread carrier counts as given up. The screening length is 2π times the in-plane polarisability. One-electron levels are Kohn–Sham eigenvalues above that method's valence band, aligned by the far atoms with no charge correction. They're among the ten bands on either side of the last filled one, less those that spread over the cell. Without spin or spin–orbit coupling each holds two electrons. HSE06's solid reservoirs have r²SCAN+rVV10's cells, which are scaled to its own minimum unless they hold layers, chains or molecules. In a limit that is rich in one of the host's elements, the monolayer sets the other's, and no further compound is considered. A method in which the monolayer is unstable against its elements has no such limits. Heights count from the bent sheet, and nearest atoms are in Å from the defect's middle, with z along the normal. Moments are Hirshfeld's. A small v is a vacancy.", "notes": ["OH_Se(0) is counted, in r²SCAN+rVV10 and the runs that start from it, with another shape. There: One O lies 0.57 Å inwards from a site of Se, with 1 H at 0.97 Å and 3 W at 2.21 Å. One H lies 0.40 Å outwards from a site of Se, with 1 O at 0.97 Å.", "At the charge +2, r²SCAN+rVV10 didn't hold a further hole at the defect.", "In r²SCAN+rVV10 the level to the charge -2 lies well inside the conduction band, and isn't listed."], "host_values": {"lattice_constants_Å": {"HSE06": [3.353], "r²SCAN+rVV10": [3.365], "rev-vdW-DF2": [3.37]}, "bonds_in_HSE06_Å": {"W–Se": [2.54]}, "band_gap_eV": {"HSE06": 1.79, "screened hybrid": 2.29, "r²SCAN+rVV10": 1.46, "rev-vdW-DF2": 1.37, "r²SCAN+rVV10 with spin–orbit coupling": 1.17}, "valence_band_from_the_vacuum_eV": {"HSE06": -5.56, "screened hybrid": -5.84, "r²SCAN+rVV10": -5.44, "rev-vdW-DF2": -5.41, "r²SCAN+rVV10 with spin–orbit coupling": -5.17}, "static_screening_length_in_r²SCAN+rVV10_Å": 45.5, "formation_energy_eV_per_formula_unit": {"HSE06": -1.91, "r²SCAN+rVV10": -1.59, "rev-vdW-DF2": -1.45}}, "formation_energy_when_neutral_eV": {"caution": "Some of these results are doubtful; see the notes after them.", "from O₂ gas, H₂ gas and solid Se (P3_121)": {"HSE06": 0.17, "r²SCAN+rVV10": -0.25, "rev-vdW-DF2": -0.23}, "on the two limits": "They are lower bounds, since a guest's own compounds with the host's elements may form first, which can raise them by several eV.", "W-rich, with O from O₂ gas and H from H₂ gas": {"HSE06": -0.78, "r²SCAN+rVV10": -1.04, "rev-vdW-DF2": -0.96}, "Se-rich, with O from O₂ gas and H from H₂ gas": {"HSE06": 0.17, "r²SCAN+rVV10": -0.25, "rev-vdW-DF2": -0.23}, "notes_on_the_results": {"caution": ["The defect overlaps its images, so this value depends on the cell's size. In r²SCAN+rVV10 it moves by +0.21 eV from Γ to the zone's boundary. In r²SCAN+rVV10 and rev-vdW-DF2 a carrier spreads over the cell, unlike in HSE06. At the charge 0, r²SCAN+rVV10 has another shape or spin than HSE06, and rev-vdW-DF2 starts from that."]}}, "charge_with_the_Fermi_level_at_mid_gap": {"HSE06": "+1", "screened hybrid": "+1", "r²SCAN+rVV10": "+1", "rev-vdW-DF2": "+1"}, "charges_stable_within_the_gap": {"HSE06": [1, 0], "screened hybrid": [1, 0, -1]}, "charge_transition_levels": [{"transition": "(+1/0)", "caution": "Some of these results are doubtful; see the notes after them.", "from_the_vacuum_eV": {"HSE06": -4.29, "screened hybrid": -4.29, "r²SCAN+rVV10": -4.41, "rev-vdW-DF2": -4.44, "r²SCAN+rVV10 with spin–orbit coupling": -4.42}, "above_the_valence_band_eV": {"HSE06": 1.27, "screened hybrid": 1.55, "r²SCAN+rVV10": 1.03, "rev-vdW-DF2": 0.97, "r²SCAN+rVV10 with spin–orbit coupling": 0.75}, "below_the_conduction_band_eV": {"HSE06": 0.52, "screened hybrid": 0.74, "r²SCAN+rVV10": 0.43, "rev-vdW-DF2": 0.4, "r²SCAN+rVV10 with spin–orbit coupling": 0.42}, "notes_on_the_results": {"caution": ["The defect overlaps its images, so this value depends on the cell's size. In r²SCAN+rVV10 it moves by +0.21 eV from Γ to the zone's boundary. In r²SCAN+rVV10, rev-vdW-DF2 and r²SCAN+rVV10 with spin–orbit coupling a carrier spreads over the cell, unlike in HSE06. At the charge 0, r²SCAN+rVV10 has another shape or spin than HSE06, and rev-vdW-DF2 starts from that."]}}, {"transition": "(0/-1)", "caution": "Some of these results are doubtful; see the notes after them.", "from_the_vacuum_eV": {"HSE06": -3.64, "screened hybrid": -3.72, "r²SCAN+rVV10": -3.74, "rev-vdW-DF2": -3.93, "r²SCAN+rVV10 with spin–orbit coupling": -3.73}, "above_the_valence_band_eV": {"HSE06": 1.92, "screened hybrid": 2.12, "r²SCAN+rVV10": 1.7, "rev-vdW-DF2": 1.48, "r²SCAN+rVV10 with spin–orbit coupling": 1.44}, "below_the_conduction_band_eV": {"HSE06": -0.13, "screened hybrid": 0.16, "r²SCAN+rVV10": -0.24, "rev-vdW-DF2": -0.11, "r²SCAN+rVV10 with spin–orbit coupling": -0.27}, "notes_on_the_results": {"caution": ["The defect overlaps its images, so this value depends on the cell's size. In r²SCAN+rVV10 it moves by -0.21 eV from Γ to the zone's boundary. In HSE06 at the charge -1 the group has parted, so this level includes breaking its bond. In r²SCAN+rVV10, rev-vdW-DF2 and r²SCAN+rVV10 with spin–orbit coupling a carrier spreads over the cell, unlike in HSE06. At the charge 0, r²SCAN+rVV10 has another shape or spin than HSE06, and rev-vdW-DF2 starts from that."]}}], "agreement_of_the_methods": "HSE06, r²SCAN+rVV10 and rev-vdW-DF2 disagree on the sign of the formation energy from the elements, and span 0.42 eV, or 168% of the largest. HSE06, screened hybrid, r²SCAN+rVV10 and rev-vdW-DF2 agree on its charge at mid-gap. From the vacuum, the 4 functionals' (+1/0) levels span 0.15 eV, or 8% of HSE06's gap. From the vacuum, the 4 functionals' (0/-1) levels span 0.29 eV, or 16% of HSE06's gap.", "states": [{"charge": 1, "method": "HSE06", "net_spin_μB": 0, "structure": "One O lies 0.56 Å inwards from a site of Se, with 1 H at 0.96 Å and 3 W at 2.20 Å. One H lies 0.41 Å outwards from a site of Se, with 1 O at 0.96 Å.", "Bader_charges_e": ["O -1.26", "H +0.63"], "one_electron_levels_in_the_gap_eV": {"HSE06": [], "r²SCAN+rVV10 with spin–orbit coupling": []}, "charge_correction_eV": 0.73, "nearest_atoms": ["O 0.00 0.00 1.04", "H 0.00 0.00 2.00", "W -1.64 0.94 -0.08", "W 0.00 -1.89 -0.08", "W 1.64 0.94 -0.08", "Se 0.00 0.00 -1.77", "Se -1.65 2.85 1.60", "Se 1.64 -2.85 1.60", "Se 3.29 0.00 1.60", "Se 1.65 2.85 1.60", "Se -3.29 0.00 1.60", "Se -1.64 -2.85 1.60"], "next_states_found": [{"higher_by_eV": {"HSE06": 0.37}, "net_spin_μB": 0, "structure": "One O lies 0.66 Å inwards from a site of Se, with 3 W at 2.07 and 2.10 (×2) Å. One H lies 0.14 Å from the sheet's middle plane, in a hollow, with 3 W at 1.91 (×2) and 1.93 Å."}]}, {"charge": 0, "method": "HSE06", "net_spin_μB": 1, "structure": "One O lies 0.40 Å inwards and 0.32 Å sideways from a site of Se, with 1 H at 0.96 Å and 2 W at 2.14 Å. From it, that site's other neighbours are 1 W at 2.75 Å. One H lies 0.51 Å outwards and 0.61 Å sideways from a site of Se, with 1 O at 0.96 Å.", "largest_moments_μB": ["W 0.78", "O 0.06", "W 0.05", "W 0.05"], "Bader_charges_e": ["O -1.24", "H +0.60"], "one_electron_levels_in_the_gap_eV": {"HSE06": ["0.63: up, filled, 66% on W, 25% on Se, 8% on O"], "r²SCAN+rVV10 with spin–orbit coupling": []}, "nearest_atoms": ["O 0.00 -0.15 1.21", "H 0.00 0.15 2.12", "W 1.62 0.53 -0.02", "W -1.63 0.53 -0.02", "W 0.00 -2.52 -0.18", "Se 1.66 2.45 1.63", "Se -1.66 2.45 1.63", "Se 0.00 -0.49 -1.68", "Se -3.28 -0.47 1.62", "Se 3.28 -0.47 1.62", "Se 1.63 -3.35 1.57", "Se -1.63 -3.35 1.57", "W 0.00 3.41 -0.02"], "next_states_found": [{"higher_by_eV": {"HSE06": 0.02}, "net_spin_μB": 1, "structure": "One O lies 0.58 Å inwards from a site of Se, with 1 H at 0.96 Å and 3 W at 2.20 Å. One H lies 0.38 Å outwards from a site of Se, with 1 O at 0.96 Å."}, {"higher_by_eV": {"HSE06": 1.02}, "net_spin_μB": 1, "structure": "One O lies 0.51 Å inwards and 0.46 Å sideways from a site of Se, with 2 W at 2.00 Å. From it, that site's other neighbours are 1 W at 2.74 Å. One H lies 0.14 Å inwards and 1.29 Å sideways from a site of Se, with 1 W at 1.70 Å."}]}, {"charge": -1, "method": "HSE06", "net_spin_μB": 0, "structure": "One O lies 0.43 Å inwards and 0.66 Å sideways from a site of Se, with 2 W at 1.96 Å. From it, that site's other neighbours are 1 W at 3.19 Å. One H lies 0.54 Å inwards and 1.14 Å sideways from a site of Se, with 1 W at 1.65 Å.", "Bader_charges_e": ["O -1.12", "H -0.16"], "one_electron_levels_in_the_gap_eV": {"HSE06": ["0.28: filled, 60% on W, 27% on Se, 10% on O"], "r²SCAN+rVV10 with spin–orbit coupling": ["0.17 (×2): filled"]}, "charge_correction_eV": 0.72, "nearest_atoms": ["O 0.00 0.90 1.22", "H 0.00 -0.90 1.08", "W 0.00 -1.99 -0.15", "W 1.54 1.30 0.06", "W -1.54 1.31 0.06", "Se -1.65 -2.75 1.58", "Se 1.65 -2.75 1.58", "Se 0.00 0.15 -1.60", "Se 1.66 3.25 1.66", "Se -1.66 3.25 1.67", "Se 3.22 0.24 1.65", "Se -3.22 0.24 1.65", "W 0.00 4.18 -0.01", "W -3.30 -1.71 0.00", "W 3.30 -1.71 0.00", "Se 1.77 -2.75 -1.76", "Se -1.78 -2.75 -1.76"], "next_states_found": [{"higher_by_eV": {"HSE06": 0.05}, "net_spin_μB": 0, "structure": "One O lies 0.24 Å inwards and 0.59 Å sideways from a site of Se, with 1 H at 0.98 Å and 2 W at 2.13 Å. From it, that site's other neighbours are 1 W at 3.12 Å. One H lies 0.12 Å inwards and 0.38 Å sideways from a site of Se, with 1 O at 0.98 Å."}]}], "lowest_neutral_shapes_of_the_search": [{"method": "r²SCAN+rVV10, roughly, in the small cell", "above_the_lowest_eV": 0.0, "net_spin_μB": 1, "structure": "One O lies 0.58 Å inwards from a site of Se, with 1 H at 0.97 Å and 3 W at 2.21 (×2) and 2.23 Å. One H lies 0.39 Å outwards from a site of Se, with 1 O at 0.97 Å."}, {"method": "r²SCAN+rVV10, roughly, in the small cell", "above_the_lowest_eV": 0.02, "net_spin_μB": 1, "structure": "One O lies 0.40 Å inwards and 0.30 Å sideways from a site of Se, with 1 H at 0.97 Å and 3 W at 2.15 (×2) and 2.73 Å. One H lies 0.52 Å outwards and 0.61 Å sideways from a site of Se, with 1 O at 0.97 Å."}, {"method": "r²SCAN+rVV10, roughly, in the small cell", "above_the_lowest_eV": 0.04, "net_spin_μB": 1, "structure": "One O lies 0.64 Å inwards and 0.15 Å sideways from a site of Se, with 3 W at 2.06 and 2.10 (×2) Å. One H lies 0.11 Å from the sheet's middle plane, bridging two atoms, with 3 W at 1.83 (×2) and 2.30 Å."}, {"method": "r²SCAN+rVV10, roughly, in the small cell", "above_the_lowest_eV": 0.13, "net_spin_μB": 1, "structure": "One O lies 0.32 Å inwards and 0.48 Å sideways from a site of Se, with 1 H at 0.97 Å and 2 W at 2.14 Å. From it, that site's other neighbours are 1 W at 2.96 Å. One H lies 0.15 Å outwards and 0.37 Å sideways from a site of Se, with 1 O at 0.97 Å."}], "run_times": ["r²SCAN+rVV10 single point in our DFT code (48 atoms): 22 s on 4 vCPUs (AMD EPYC).", "r²SCAN+rVV10 rough relaxations of the search, up to eight in turn, in our DFT code, 18 runs (49 atoms): 84 to 2,353 s each on 4 vCPUs (AMD EPYC, AMD EPYC 9755).", "relaxations with a learned potential, and not DFT (49 atoms): 8 s on one shared H100.", "r²SCAN+rVV10 single point in our DFT code, 5 runs (108 to 109 atoms): 76 to 250 s each on 16 vCPUs (AMD EPYC, AMD EPYC 9755, Intel Xeon, Intel Xeon Platinum 8488C).", "r²SCAN+rVV10 relaxation in our DFT code, 16 runs (109 atoms): 151 to 509 s each on 16 vCPUs (AMD EPYC 9755, Intel Xeon 6975P-C, Intel Xeon Platinum 8488C).", "HSE06 single point in our DFT code (108 atoms): 506 s on 16 vCPUs (AMD EPYC 9755).", "HSE06 relaxation in our DFT code, 10 runs (109 atoms): 15 to 37 s each on one H100.", "HSE06 search for a lower electronic state in our DFT code, 5 runs (109 atoms): 63 to 115 s each on one H100.", "r²SCAN+rVV10 search for a lower electronic state in our DFT code, 4 runs (109 atoms): 667 to 1,280 s each on 16 vCPUs (AMD EPYC 9755).", "screened hybrid single point in our DFT code (108 atoms): 36 s on one H100.", "screened hybrid single point with a search for a lower electronic state in our DFT code, 3 runs (109 atoms): 61 to 150 s each on one H100.", "rev-vdW-DF2 single point in our DFT code (108 atoms): 247 s on 16 vCPUs (Intel Xeon).", "rev-vdW-DF2 relaxation with a search for a lower electronic state in our DFT code, 3 runs (109 atoms): 126 to 545 s each on 16 vCPUs (AMD EPYC 9755, Intel Xeon 6975P-C).", "r²SCAN+rVV10 spin–orbit single point in our DFT code (108 atoms): 15 s on one H100.", "r²SCAN+rVV10 spin–orbit single point with a search for a lower electronic state in our DFT code, 3 runs (109 atoms): 25 to 106 s each on one H100."]}